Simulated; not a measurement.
{"material": "amorphous Al₂SiO₅", "defect": "interstitial Na", "method": "These results are calculated by density functional theory, in the hybrid HSE06 unless a key names another functional. The film is modelled by 6 periodic cells, with no surface, which were chosen from 8 for a low energy, a wide gap and few dangling bonds. First the learned potential PET-MAD-S 1.6 quenched them from the melt at about 70 K/ps, with springs to keep hot anions from pairing. r²SCAN then aged each by keeping whichever of over 100 local disturbances lowered it, and r²SCAN+rVV10 relaxed it to zero stress. Plain r²SCAN then relaxed its atoms once more. Each site is a random hollow of a cell. The film only relaxes about the defect, and isn't melted or annealed with it, so an impurity that was there during growth may be bonded otherwise. The search can move the defect by a bond or more, and to another place at each charge. Our plane-wave PAW DFT code relaxed each charge at fixed volume and spin, first in r²SCAN (500 eV) from distorted starts and from the neighbouring charges' structures, and then in HSE06 (450 eV) from the best of those, at the k-point (¼, ¼, ¼), with Γ too for the band edges. Spin–orbit coupling and zero-point motion are left out. Charged cells have Kumagai and Oba's correction, and vertical levels that of Gake et al., both in our own code, with the film's dielectric constants from perturbation theory in r²SCAN, at Γ in one to three of its cells.", "known_error": "In our tests, mostly on vacancies, H and main-group guests in oxides and nitrides, a site's thermodynamic level in HSE06 moved by 0.05 eV in VASP at the same structures (root mean square), by 0.2 in a cell four times as large, and by 0.2 with 60% more starts, which moved a mean of six sites by 0.1. Most hardly moved, and a few by 1 eV or more. Those starts moved HSE06's vertical levels by 0.4 eV, and formation energies in both HSE06 and r²SCAN by 0.2, apart from two sites in Si₃N₄. Where we compared them, HSE06's gaps of such cells lay from about 1.5 eV under measured ones (SiO₂ and AlN) to about 1 over (Nb₂O₅), so whether a level near an edge is in a real film's gap isn't settled.", "check_against_measurements": "In HSE06, eleven vertical levels in amorphous oxides were 0.9 eV from measured absorption, photoemission and detrapping energies (root mean square), which misses our bar of 0.6, though an absorption also has the attraction that these leave out. The error in a change was 1.2 eV, against 2.1 for predicting none. HSE06's thermodynamic levels in two silicate glasses failed against redox potentials in melts: under 80% of pairs were in order, and changes were worse than predicting none. A melt compensates each charge and these cells don't, and the errors follow the defect's charge, by about 1 eV for each unit.", "warnings": ["Some of these results are doubtful; see the notes after them."], "definitions": "A level is the Fermi level at which two relaxed charges are equal in energy, whatever barrier lies between them. A vertical level keeps the atoms of its first charge, and has no attraction between electron and hole. Each method's edges are its own highest filled and lowest empty levels of the same cell with nothing added. They can be tail states, and they and the film's own traps can lie on the miscoordinated atoms that a fast quench leaves. U is the level at which a charge gains an electron less that at which it loses one. It is given only at sites where every carrier is on or beside the defect, and the spin on the Na changes in both steps with no bond between anions made or broken, so its mean needn't be the difference of the mean levels. A carrier counts as spread if under about half of it lies in a sphere of 15 atoms' volume. So small a cell can't hold a shallow, hydrogen-like state. A state with no unpaired electron is spin-restricted. Each method has its own state of each charge, which is the lowest that it found, except that one with a spread carrier has to be 0.7 eV lower to count, and one with a carrier trapped elsewhere 0.5 eV. Charges that weren't tried can be lower, as the film itself can trap further carriers. A bond is any contact within 0.45 Å of the covalent radii's sum that no third atom bridges at over 80°. Formation energies have the Fermi level at the method's own valence edge, and exchange atoms with bcc Na. They leave out what the glass itself gained, where undoing the defect shows a gain. If the Na held all the change, its formal valence would be the charge. An atom's spin or share is that in its Voronoi cell.", "charges_tried": ["+1", "0"], "site": "3 of 6", "place_angstrom": [8.46, 5.4, 5.22], "the_host_cells_atoms_by_number_of_bonds_in_r2scan": {"Al": {"4": 16, "5": 12}, "O": {"2": 29, "3": 41}, "Si": {"4": 13, "5": 1}}, "structure_before_relaxing_made_from_the_r2scan_host": {"lattice_angstrom": [[10.836, -0.052, -0.068], [-0.042, 11.033, 0.379], [-0.039, 0.373, 11.604]], "positions_angstrom": {"Al1": [4.49, 10.91, 2.69], "Al2": [7.6, 1.71, 7.31], "Al3": [3.92, 1.87, 10.89], "Al4": [9.33, 0.58, 4.63], "Al5": [1.07, 10.72, 7.01], "Al6": [8.08, 1.33, 10.91], "Al7": [3.64, 9.95, 5.71], "Al8": [3.08, 2.95, 3.03], "Al9": [7.51, 7.66, 7.08], "Al10": [2.18, 7.51, 7.16], "Al11": [1.83, 11.22, 3.83], "Al12": [6.96, 8.62, 1.97], "Al13": [2.19, 4.21, 10.55], "Al14": [5.76, 9.87, 7.3], "Al15": [10.49, 7.97, 8.12], "Al16": [3.35, 7.99, 3.95], "Al17": [9.15, 9.67, 6.65], "Al18": [6.52, 4.99, 7.15], "Al19": [3.69, 4.76, 7.68], "Al20": [0.63, 6.58, 3.05], "Al21": [6.01, 3.89, 3.07], "Al22": [1.27, 1.67, 9.15], "Al23": [0.73, 4.82, 7.98], "Al24": [4.48, 9.98, 11.96], "Al25": [3.67, 1.08, 7.48], "Al26": [9.79, 9.84, 0.86], "Al27": [8.98, 8.54, 3.68], "Al28": [6.01, 0.95, 4.86], "O29": [10.24, 7.44, 3.68], "O30": [5.06, 4.54, 6.18], "O31": [5.78, 8.12, 7.89], "O32": [2.93, 9.26, 12.14], "O33": [4.68, 3.32, 11.36], "O34": [6.28, 11.39, 8.22], "O35": [3.66, 9.77, 3.82], "O36": [6.63, 1.58, 10.04], "O37": [5.32, 7.27, 10.34], "O38": [10.09, 2.98, 1.81], "O39": [1.07, 9.0, 7.48], "O40": [0.77, 4.08, 6.37], "O41": [5.44, 10.29, 5.57], "O42": [0.46, 4.22, 11.29], "O43": [1.55, 10.29, 2.42], "O44": [3.02, 5.22, 11.67], "O45": [6.98, 7.52, 0.69], "O46": [7.69, 6.14, 8.09], "O47": [8.68, 1.22, 3.03], "O48": [7.25, 7.9, 3.64], "O49": [4.18, 0.28, 0.52], "O50": [7.74, 1.16, 5.55], "O51": [2.31, 2.41, 10.42], "O52": [10.23, 0.45, 0.96], "O53": [0.27, 0.42, 9.72], "O54": [9.72, 9.72, 8.47], "O55": [9.01, 9.88, 4.8], "O56": [10.26, 11.16, 6.45], "O57": [3.3, 7.43, 8.5], "O58": [2.97, 8.24, 5.68], "O59": [4.37, 3.88, 2.26], "O60": [5.69, 5.25, 0.71], "O61": [5.45, 10.11, 10.52], "O62": [1.9, 0.93, 7.68], "O63": [3.3, 1.22, 3.03], "O64": [0.28, 3.15, 8.94], "O65": [5.45, 9.47, 1.87], "O66": [0.24, 5.54, 1.71], "O67": [1.48, 5.52, 4.14], "O68": [8.82, 10.72, 10.93], "O69": [1.76, 3.27, 1.99], "O70": [2.75, 5.69, 6.45], "O71": [9.67, 4.9, 9.25], "O72": [4.7, 1.49, 6.03], "O73": [7.65, 5.92, 10.69], "O74": [6.75, 6.55, 5.87], "O75": [0.23, 9.13, 12.43], "O76": [4.26, 1.16, 9.24], "O77": [7.45, 0.59, 0.84], "O78": [3.0, 3.52, 4.79], "O79": [11.04, 1.0, 3.51], "O80": [6.07, 0.63, 3.05], "O81": [3.57, 3.02, 7.27], "O82": [3.94, 10.32, 7.51], "O83": [6.73, 5.32, 3.59], "O84": [9.31, 7.89, 6.76], "O85": [5.51, 2.81, 4.39], "O86": [8.62, 9.25, 2.06], "O87": [2.08, 10.88, 5.56], "O88": [7.45, 9.45, 6.97], "O89": [6.99, 2.94, 2.04], "O90": [8.87, 1.14, 8.38], "O91": [9.55, 7.43, 9.52], "O92": [2.03, 7.73, 2.71], "O93": [0.68, 6.58, 7.8], "O94": [9.08, 2.73, 10.78], "O95": [2.31, 4.74, 8.9], "O96": [7.19, 3.38, 7.35], "O97": [5.13, 5.57, 8.38], "O98": [4.78, 7.05, 3.93], "Si99": [5.76, 0.45, 9.37], "Si100": [4.46, 3.11, 5.73], "Si101": [4.83, 7.16, 8.81], "Si102": [6.31, 6.68, 4.28], "Si103": [10.15, 1.42, 2.19], "Si104": [8.62, 6.16, 9.44], "Si105": [10.14, 3.61, 10.1], "Si106": [9.62, 10.96, 9.47], "Si107": [6.41, 6.71, 11.4], "Si108": [1.71, 8.96, 1.54], "Si109": [1.9, 4.72, 5.42], "Si110": [0.46, 4.01, 1.42], "Si111": [4.44, 4.26, 0.63], "Si112": [7.24, 1.39, 2.17], "Na113": [8.46, 5.4, 5.22]}}, "gap_in_hse06_ev": 5.9, "gap_in_r2scan_ev": 4.75, "levels": [{"charges": "+1/0", "above_valence_edge_in_hse06_ev": 5.68, "below_conduction_edge_in_hse06_ev": 0.22, "above_valence_edge_in_r2scan_ev": 4.69, "notes_on_hse06": ["Here a carrier lies mainly on the film's atoms beyond the defect's first neighbours at charge 0, in a trap that the film has anyway or that the defect made."]}], "states_in_hse06": [{"charge": "+1", "unpaired_electrons": 0, "lowest_of_the_charges_tried_at_fermi_levels": "below 5.68 eV", "formation_energy_in_r2scan_ev": -4.6, "correction_included_in_hse06_ev": 0.42, "bonds_of_the_added_Na": "O at 2.37, O at 2.41, O at 2.53, O at 2.66 Å", "other_minima": [{"uncorrected_energy_over_this_in_hse06_ev": 0.16, "unpaired_electrons": 0}], "unpaired_electrons_tried_in_either_method": [0], "starts": {"HSE06": 2, "r²SCAN": 8}, "largest_force_ev_per_angstrom": 0.009, "relaxed_positions_of_atoms_that_moved_over_0.15_angstrom": {"O29": [10.01, 7.24, 3.5], "O45": [7.06, 7.37, 0.8], "Na113": [8.63, 5.66, 2.09]}}, {"charge": "0", "unpaired_electrons": 1, "carriers": "some trapped elsewhere in the film", "lowest_of_the_charges_tried_at_fermi_levels": "above 5.68 eV", "formation_energy_in_r2scan_ev": 0.09, "bonds_of_the_added_Na": "O at 2.33, O at 2.38, O at 2.57, O at 2.68 Å", "atoms_with_most_spin": [{"atom": "Al4", "spin": 0.53, "from_the_added_atom_angstrom": 5.5, "bonds": "O at 1.84, O at 1.93, O at 1.93, O at 1.98 Å"}], "unpaired_electrons_tried_in_either_method": [1], "starts": {"HSE06": 2, "r²SCAN": 16}, "largest_force_ev_per_angstrom": 0.016, "relaxed_positions_of_atoms_that_moved_over_0.15_angstrom": {"Al4": [9.33, 0.89, 4.82], "O29": [10.03, 7.34, 3.53], "O45": [7.07, 7.34, 0.82], "O50": [7.59, 1.13, 5.62], "O79": [11.25, 1.06, 3.36], "O89": [7.07, 2.98, 2.16], "Na113": [8.63, 5.65, 2.19]}}], "notes_on_the_results": {"warnings": ["HSE06 often shares a hole between two O in silica, as at five of our six sites of Al there, where spin resonance finds it on one."]}}